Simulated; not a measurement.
{"property": "core-level binding energies and their shifts (XPS)", "surface": "amorphous SiO₂ with 4.1 OH per nm²", "species": "What this step leaves on the surface.", "step": "Later ligand exchange, on amorphous SiO₂ with 4.1 OH per nm²: first MoCl₅ binds at O–H and loses Cl as HCl; then the grafted group loses Cl as HCl to another O–H; and in this step the grafted group loses Cl as HCl to another O–H", "equation": "O–H* + (O)₂MoCl₃* → (O)₃MoCl₂* + HCl", "notation": "A star marks what is bound to the surface. The atoms before a grafted atom count the surface's hydrogens that its ligands have taken, and it may be bonded to more.", "molecules": ["MoCl₅, molybdenum pentachloride", "HCl, hydrogen chloride"], "structure_from": "r²SCAN+rVV10 in our DFT code relaxed it, after a search with a learned potential. In that functional the step's energy is +1.07 eV, where a negative one is downhill. That doesn't show that the step occurs, and the product may have lower forms.", "series": ["Core levels after a step on several surfaces: first MoCl₅ binds at X–H and loses Cl as HCl; then the grafted group loses Cl as HCl to another X–H; and in this step the grafted group loses Cl as HCl to another X–H, changing the surface", "Core levels after a step on amorphous SiO₂ with 4.1 OH per nm²: first MCl₅ binds at O–H and loses Cl as HCl; then the grafted group loses Cl as HCl to another O–H; and in this step the grafted group loses Cl as HCl to another O–H, changing the central atom M", "Core levels after a step on amorphous SiO₂ with 4.1 OH per nm²: MoCl₅ loses one Cl after another, the first as it arrives from the gas, changing the number of ligands already lost"], "slab": "The slab was cut from a glass that the learned potential PET-MAD-S 1.6 quenched from the melt, and that r²SCAN+rVV10 relaxed to zero stress. Its lower part is held, and the cut bonds there are capped with H or OH. That potential chose which silanols to condense, and annealed the top, and r²SCAN+rVV10 then chose among several forms. Here its cell has 60 O, 29 Si, 9 H, Mo and 2 Cl in all, on 1.45 nm², which makes 0.69 of the added species per nm². This is one patch of 1.5 nm² of one glass, whose sites differ from each other and from other patches'. It has strained small rings, and hollows about 5 Å deep. The clean face is metastable, as a rearranged form of a slab of 101 atoms lies about 1.6 eV lower in r²SCAN+rVV10.", "definition": "A binding energy is the energy that takes one electron out of that atom's core shell, with the other electrons relaxed and the nuclei held, as in the main line of an X-ray photoelectron spectrum (XPS). It counts from the clean face's vacuum level, with the substrate's own lines held where they are on the clean face, as spectra are aligned in practice. A measured spectrum counts from the sample's Fermi level, and so lies several eV lower, so it's the distances between the lines here, the substrate's included, that compare with one. A shift is this line less the other, so that a positive one is a higher binding energy. Its initial-state part is the change in the depth of the shell's Kohn–Sham level without a hole, and its final-state part is the rest, which is negative where the hole is better screened. Satellites, multiplets and vibrations are left out.", "method": "Plane-wave PAW DFT in VASP 6.6.1, in r²SCAN, HSE06 and PBEsol, all on that one structure, with a cutoff of 450 eV, real-space projectors, Gaussian smearing of 0.05 eV, the Γ point, and the Coulomb kernel cut off across the vacuum. The PAW files are O, Si_GW, H, Mo_sv and Cl_GW. Each energy is the difference of two self-consistent total energies, with and without the hole (ΔSCF). The hole is spherical and has no spin, and the rest of the core is frozen. The runs are spin-polarised, with the total moment held at 1 μB. The electron leaves the slab. Our own classical correction turns the thin slab, with a hole in every cell, into a thick solid with one hole. It treats the hole as a charge in a layered dielectric (after Komsa and Pasquarello, Phys. Rev. Lett. 110, 095505, 2013), whose permittivity is the slab's own answer to a field in r²SCAN. With a hole the bands' fillings are held, with few or no empty bands, so VASP's warnings of too few bands and of their order are expected. The energy is minimised until a step gains under 3 meV, or for at most 21 steps (twice, if those still gain over 30), in PBEsol from the ground state's orbitals, and then in each other functional from the last one's. That aims at the state which grows out of the ground state, though where the hole pulls an empty level down, electrons can drift into it. Charges are Bader's, from critic2, and count the hole's own. They're only a rough guide to a shift, since a hole makes its atom's basin swell, and the border between two atoms of one element moves easily. So a species' gain of Bader electrons overstates what the hole draws from the slab, most of all where its atom is bonded to the surface. A bond here is a distance within about 0.4 Å of the sum of two covalent radii.", "scale": "", "known_errors": "Our lab check was on OH, water and small molecules on oxides, half of them on TiO₂. r²SCAN missed 14 measured shifts between two lines of one element in one sample by 0.30 eV on average, or 11% of their mean size (HSE06 by 0.31 eV and PBEsol by 0.29 eV), and by 1.1 at most, and had the right sign in 14 of the 14 of 0.2 eV or more. It missed 4 distances between lines of unlike elements by 0.34 eV on average, or 0.16% (HSE06 by 0.26 eV and PBEsol by 0.53 eV), and by 0.5 at most. That met our own marks. It had no case like this one, with such a species on this sort of substrate, so these values' errors may be larger. A transition metal's own line in a compound is less sure: r²SCAN missed 6 measured shifts of Ti, Cr, Fe and Co between gases by 0.45 eV on average, or 18% (HSE06 by 0.30 eV). The scale of Mo is set in a metallic crystal, and carries over to other materials less well. On such scales r²SCAN's binding energies of gases were off from measurements by -0.1 to +0.1 eV for Sn, -1.2 to -0.3 eV for Ti, -1.1 to -0.3 eV for Cr, +0.3 to +0.4 eV for Fe and +0.2 to +0.9 eV for Co (at most 0.3%), and no other element was tested. A distance between such a line and another element's has that error too, and shifts between like compounds should be surer. On the molecules by which we chose the PAW files, r²SCAN's shifts differed on average from those of all-electron PySCF, whose whole core relaxes, by 0.17 eV for Mo (3%; 4 molecules; 0.04 eV in the final-state part alone), 0.09 eV for Cl (3%; 7 molecules; 0.03 eV in the final-state part alone), 0.03 eV for O (2%; 8 molecules; 0.05 eV in the final-state part alone) and 0.18 eV for Si (7%; 6 molecules; 0.11 eV in the final-state part alone). In tests on a few insulators and semiconductors, a line moved by 0.03 eV on average and 0.16 at most with the holes twice as far apart, at the same coverage (21 holes, in PBEsol); by 0.03 eV on average and 0.10 at most with a thicker slab (9 holes, in PBEsol); by 0.01 eV on average and 0.08 at most with a finer k-mesh (15 holes, in PBEsol); by 0.03 eV on average and 0.13 at most with a cutoff of 600 eV and exact projectors (9 holes, in r²SCAN). Between our thin slabs of one compound, the distance of the substrate's own lines from each other varies by up to about 0.4 eV (0.7 in SrTiO₃). No shift of a surface species from a free molecule was checked against measurements, and such a one also has the error of the face's vacuum level. The lines are for this coverage, and include the field of the species in the other cells. In three PBEsol tests outside metals, a quarter of the coverage moved a line by 0.14 to 0.37 eV, or 14 to 27% of the species' change to the vacuum level. A line also depends on its structure: bonds 0.02 Å shorter moved one molecule's Hf 4f by 0.22 eV.", "substrate": {"about": "Its own lines are of a hole on one atom near the clean slab's middle, which is only 5 Å under its outermost atoms, moved by their initial-state shifts to the mean of that element's atoms there.", "binding_energy_eV": {"Si 2p3/2": {"r²SCAN": 108.86, "HSE06": 108.91, "PBEsol": 108.59}, "O 1s": {"r²SCAN": 538.2, "HSE06": 538.17, "PBEsol": 538.16}}, "standard_deviation_of_those_atoms'_levels_in_r²SCAN_eV": {"Si": 0.18, "O": 0.16}, "electronic_permittivity_in_the_slab's_middle_in_r²SCAN": 2.3, "change_of_the_vacuum_level_from_the_clean_face's_in_r²SCAN_eV": 0.29}, "lines": [{"line": "Mo 3d5/2", "atom": "Mo1", "which_is": "Mo in Cl2Mo, bonded to 2 Cl, and to 3 O of the surface", "atoms_like_it_with_itself": 1, "bond_lengths_ang": {"Cl": [2.24, 2.27], "surface O": [1.82, 1.87, 2.07]}, "height_over_the_clean_face's_outermost_heavy_atom_ang": 0.4, "doubt": "The atom has a moment, so its measured line is split by the hole's spin, and this is only about the mean of those parts. The functionals differ by over 1 eV, which is far more than usual.", "binding_energy_eV": {"r²SCAN": 238.43, "HSE06": 239.22, "PBEsol": 237.87}, "shifts": [{"from": "free Mo(CO)6's Mo bonded to 6 C", "eV": {"r²SCAN": 3.58, "HSE06": 4.37, "PBEsol": 3.07}, "initial-state_part_in_r²SCAN_eV": 3.93, "final-state_part_in_r²SCAN_eV": -0.35}], "in_r²SCAN": {"bader_charge_without_and_with_the_hole_e": [2.34, 2.06], "species'_gain_of_bader_electrons_with_the_hole": 0.72, "moment_without_and_with_the_hole_muB": [0.81, 0.68], "correction_for_the_hole's_images_already_included_eV": 2.39}}, {"line": "Cl 2p3/2", "atom": "Cl2", "which_is": "Cl in Cl2Mo, bonded to Mo", "atoms_like_it_with_itself": 1, "bond_lengths_ang": {"Mo": [2.27]}, "height_over_the_clean_face's_outermost_heavy_atom_ang": 1.8, "binding_energy_eV": {"r²SCAN": 204.78, "HSE06": 204.88, "PBEsol": 204.78}, "shifts": [{"from": "free HCl's Cl bonded to H", "eV": {"r²SCAN": -2.61, "HSE06": -2.51, "PBEsol": -2.61}, "initial-state_part_in_r²SCAN_eV": -0.11, "final-state_part_in_r²SCAN_eV": -2.5}], "in_r²SCAN": {"bader_charge_without_and_with_the_hole_e": [-0.46, 0.12], "species'_gain_of_bader_electrons_with_the_hole": 0.35, "correction_for_the_hole's_images_already_included_eV": 2.46}}, {"line": "Cl 2p3/2", "atom": "Cl3", "which_is": "Cl in Cl2Mo, bonded to Mo", "atoms_like_it_with_itself": 1, "bond_lengths_ang": {"Mo": [2.24]}, "height_over_the_clean_face's_outermost_heavy_atom_ang": 2.0, "binding_energy_eV": {"r²SCAN": 205.41, "HSE06": 205.5, "PBEsol": 205.37}, "shifts": [{"from": "free HCl's Cl bonded to H", "eV": {"r²SCAN": -1.98, "HSE06": -1.89, "PBEsol": -2.02}, "initial-state_part_in_r²SCAN_eV": 0.44, "final-state_part_in_r²SCAN_eV": -2.42}], "in_r²SCAN": {"bader_charge_without_and_with_the_hole_e": [-0.43, 0.15], "species'_gain_of_bader_electrons_with_the_hole": 0.33, "correction_for_the_hole's_images_already_included_eV": 2.47}}, {"line": "O 1s", "atom": "O4", "which_is": "surface O bonded to Si, and to Mo of the species", "atoms_like_it_with_itself": 1, "bond_lengths_ang": {"Si": [1.62], "species Mo": [2.07]}, "hydrogen_bonds": ["accepted from O, 2.00 Å from the H"], "height_over_the_clean_face's_outermost_heavy_atom_ang": -1.0, "binding_energy_eV": {"r²SCAN": 536.75, "HSE06": 536.78, "PBEsol": 536.81}, "shifts": [{"from": "the substrate's own line", "eV": {"r²SCAN": -1.46, "HSE06": -1.39, "PBEsol": -1.35}, "initial-state_part_in_r²SCAN_eV": -0.54, "final-state_part_in_r²SCAN_eV": -0.92}], "in_r²SCAN": {"bader_charge_without_and_with_the_hole_e": [-1.41, -0.85], "correction_for_the_hole's_images_already_included_eV": 2.33}}, {"line": "O 1s", "atom": "O5", "which_is": "surface O bonded to Si, and to Mo of the species", "atoms_like_it_with_itself": 2, "bond_lengths_ang": {"Si": [1.67], "species Mo": [1.87]}, "height_over_the_clean_face's_outermost_heavy_atom_ang": -0.5, "binding_energy_eV": {"r²SCAN": 537.69, "HSE06": 537.74, "PBEsol": 537.7}, "shifts": [{"from": "the substrate's own line", "eV": {"r²SCAN": -0.52, "HSE06": -0.43, "PBEsol": -0.46}, "initial-state_part_in_r²SCAN_eV": 0.59, "final-state_part_in_r²SCAN_eV": -1.11}], "in_r²SCAN": {"bader_charge_without_and_with_the_hole_e": [-1.23, -0.76], "range_of_the_like_atoms'_initial-state_shifts_from_this_one_eV": [0.0, 0.47], "correction_for_the_hole's_images_already_included_eV": 2.36}}], "agreement_of_the_functionals": {"shifts_whose_sign_they_agree_on": 5, "shifts_whose_sign_they_disagree_on": 0, "their_mean_span": "0.34 eV, or 17% of the shifts' mean size"}, "clean_face's_top_atoms'_binding_energies_in_r²SCAN_eV": ["O bonded to H and Si, 0.0 Å deep: 537.80", "O bonded to H and Si, 0.4 Å deep: 538.92", "O bonded to 2 Si, 2.8 Å deep: 538.15"], "structure": {"about": "In Å, with z along the outward normal. The atoms with lines are numbered, and the rest of the species and the slab's nearest atoms follow.", "cell_ang": [[12.048, 0.0, 0.0], [-0.184, 12.041, 0.0], [0.0, 0.0, 23.0]], "atoms": ["Mo1 0.00 0.00 0.00", "Cl2 -1.74 0.40 1.40", "Cl3 1.59 0.11 1.58", "O4 1.44 -0.08 -1.48", "O5 -0.22 1.59 -0.95", "Si 1.01 1.37 -2.06", "O -0.39 -1.71 -0.48", "H 3.30 0.16 -0.77", "O 2.19 2.45 -1.85", "O 0.45 1.44 -3.57", "O 4.02 0.80 -0.76", "O -0.40 -1.69 -3.13", "Si -0.14 -2.64 -1.82", "Si 3.77 2.04 -1.75", "O 1.28 -3.39 -1.72", "O 3.21 -2.65 -3.21", "O 1.54 -1.31 -4.85"]}, "run_times": ["the ground state of a slab in VASP, in PBEsol and then r²SCAN and then HSE06, with its answer to a field (101 atoms): 1,901 s on 16 vCPUs (AMD EPYC).", "a core hole of a slab in VASP, in PBEsol and then r²SCAN and then HSE06, 5 runs (101 atoms): 972 to 1,486 s each on 16 vCPUs (AMD EPYC, Intel Xeon)."]}